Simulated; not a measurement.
{"formula": "ZnWO4", "space_group": "P2/c", "property": "the electronic and static permittivities, Born charges and optical vibrations at Γ", "method": {"name": "the dielectric response, starting from the crystal as relaxed in r²SCAN+D4", "program": "our DFT code", "run_in": "r²SCAN+D4", "as_run": ["Our DFT code calculated the response to a field by perturbation theory in r²SCAN, and the vibrations at Γ from displacements in r²SCAN+D4, for the relaxed crystal."], "by_quantity": ["birefringence: r²SCAN, of the electrons alone, at long wavelengths; in size", "electronic permittivity: r²SCAN", "refractive index: r²SCAN, of the electrons alone, at long wavelengths"], "in_general": "Perturbation theory gives the electronic permittivity and, except in most magnets, the Born charges. Where it can't take the ground state's functional, another stands in. Harmonic vibrations give the ions' part. Against measurements, r²SCAN's electronic permittivity was typically 5% off (HSE06's 2%), at worst 31% high or 66% low, and the top frequency 3%. Across 120 crystals, r²SCAN's static permittivity was typically 4% off below 20, and 21% above. Our DFT code gives the electrons' response and force constants. A repeat uses VASP. Our own scripts take slopes where runs give only forces or Berry phases, impose symmetry and sum rules, find the modes, and apply Gonze and Lee's formulas."}, "notes": ["Our DFT code calculated the response to a field by perturbation theory in r²SCAN, and the vibrations at Γ from displacements in r²SCAN+D4, for the relaxed crystal."], "values": {"electronic_permittivity": "4.93 (in r²SCAN)", "static_permittivity": 17.4, "refractive_index": "2.219 (in r²SCAN)", "birefringence": "0.158 (in r²SCAN)", "lowest_optical_vibration_at_Γ_in_cm⁻¹": 89, "highest_vibration_at_Γ_without_the_longitudinal_shift_in_cm⁻¹": 906, "highest_vibration_at_Γ_with_the_longitudinal_shift_in_cm⁻¹": 906}, "structure": {"cell": {"a": 4.661, "b": 5.705, "c": 4.904, "beta": 90.49}, "sites": [["Zn", "2e", 0, 0.1789, 0.25], ["W", "2f", 0.5, 0.6833, 0.25], ["O", "4g", 0.2436, 0.1231, 0.5968], ["O", "4g", 0.2826, 0.3941, 0.0638]], "relaxed_in": "r²SCAN+D4", "starting_structure": "a measured one from the Crystallography Open Database"}, "notes_on_the_results": {"notes": ["Electronic permittivity ε∞, with the ions held: 4.65 along b, and from 4.77 to 5.36 in the plane of a and c, with a mean of 4.93. Well below the gap and above the vibrations, the mean gives a refractive index of 2.219, and the birefringence is 0.158.", "Born charges in e, as means over directions: Zn +2.86 (principal values +2.62, +2.62 and +3.35), W +6.20 (principal values +5.16, +5.85 and +7.57), O1 −2.17 (principal values −4.10, −1.40 and −1.02), O2 −2.36 (principal values −3.84, −2.23 and −1.01).", "Static permittivity, with the ions free and the cell held: 13.9 along b, and from 16.8 to 21.6 in the plane of a and c, with a mean of 17.4. Of the 12.5 that the ions add to the mean, 3.01 comes from the vibration at 241 cm⁻¹ (kinetic energy 84% O and 15% W), 1.75 from that at 145 cm⁻¹ (51% Zn, 37% O and 12% W) and 1.42 from that at 261 cm⁻¹ (87% O). The polar vibrations' mean frequency, weighted by what each adds and taken over inverse squares, is 218 cm⁻¹.", "Optical vibrations at Γ, without the longitudinal shift, run from 89 to 906 cm⁻¹, and number 33. The lowest one's kinetic energy is 78% W and 16% Zn, and the highest one's 97% O. With the field that a long polar wave brings, the polar vibrations reach 901 cm⁻¹ at most, so the highest frequency is still the 906 of one that isn't polar."]}, "run_times": {"this_calculation": ["Our DFT code, r²SCAN+D4 finite-difference Γ-point phonons with their ground state (12 atoms, 72 k-points): 63 s on 16 vCPUs (Intel Xeon).", "Our DFT code, r²SCAN DFPT permittivity and Born charges with their ground state (12 atoms, 72 k-points, 288-point k-mesh for the field's response in a reduced basis): 2.8 min on 16 vCPUs (Intel Xeon).", "Together these used 62 vCPU-minutes."]}}